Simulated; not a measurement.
{"series": "W(N(CH3)2)* → W* + N(CH3)2*, on the clean faces of conductors", "what_changes": "the face", "about": "These values are gathered from the members' own records, and the series may have further members that aren't given here. A pair of members is compared in the methods that have both. The methods disagree on it if two put it in opposite orders, each by more than any stated margin, and it's otherwise too close to tell if one is within that margin. Signs are counted likewise. A percentage is null where the mean size is within the margin. Agreement between methods doesn't show that they're right.", "quantities": [{"quantity": "the reaction's energy, in eV", "methods_and_checks": ["Plane-wave PAW DFT. rev-vdW-DF2 made the structures and vibrations, from starts that learned potentials proposed, and r²SCAN+rVV10, optB88-vdW and RPBE are single points on those structures. optB88-vdW is close kin to rev-vdW-DF2, so their agreement shows little, and RPBE has no dispersion, so it binds large fragments too weakly. A star marks what is adsorbed. Each fragment is alone in its cell on a clean face, where a film that grows is crowded and rough. Energies are electronic, with no zero-point energy unless they say so. Against 9 binding energies of H, O and small molecules on Ru, Rh and Ir, derived from measurements, the mean absolute error was 0.33 eV (29% of the mean size) in rev-vdW-DF2, 0.49 (43%) in r²SCAN+rVV10, 0.33 (29%) in optB88-vdW and 0.29 (25%) in RPBE. In rev-vdW-DF2, all of them were too strong. RPBE's error is mostly that of NH₃ and two alkanes, which it binds too weakly or not at all. In rev-vdW-DF2, 7 differences between them of over 0.2 eV (0.61 on average) were 25% off, and 100% had the right sign. So rev-vdW-DF2 missed our pass mark (0.2 eV and 25%, with differences under 50% off and 85% right in sign). Trends between faces are barely tested. No measured case had a halogen, a precursor or a large ligand, or was on Mo or a compound. In all 26 whole reactions that were checked against tabulated enthalpies (of metal halides, carbonyls and RuO₄), all four methods put the way from the gaseous precursor to the film too far uphill, by a mean 1.6 to 1.9 eV a molecule (47% to 57% of the mean size). Their spread doesn't show this error, and how it's shared among the steps is unknown."], "members": [{"member": "W(110)", "rev-vdW-DF2": -0.12, "r²SCAN+rVV10": -0.18, "optB88-vdW": -0.1, "RPBE": -0.06}, {"member": "tetragonal WSi₂(112)", "rev-vdW-DF2": 0.63, "r²SCAN+rVV10": 0.69, "optB88-vdW": 0.6, "RPBE": 0.75}], "agreement": {"margin": 0.05, "all methods but RPBE": {"on_each_member's_sign": {"agree": 2, "disagree": 0}, "on_each_pair's_order": {"agree": 1, "disagree": 0}}, "all methods": {"on_each_member's_sign": {"agree": 2, "disagree": 0}, "on_each_pair's_order": {"agree": 1, "disagree": 0}}, "r²SCAN+rVV10 against rev-vdW-DF2": {"on_each_member's_sign": {"agree": 2, "disagree": 0}, "on_each_pair's_order": {"agree": 1, "disagree": 0}, "mean_difference": 0.0, "mean_absolute_difference_as_percent_of_the_mean_size": 16.0, "mean_absolute_difference_in_changes_between_members_as_percent_of_their_mean_size": 16.0}, "optB88-vdW against rev-vdW-DF2": {"on_each_member's_sign": {"agree": 2, "disagree": 0}, "on_each_pair's_order": {"agree": 1, "disagree": 0}, "mean_difference": -0.005, "mean_absolute_difference_as_percent_of_the_mean_size": 6.7, "mean_absolute_difference_in_changes_between_members_as_percent_of_their_mean_size": 6.7}, "RPBE against rev-vdW-DF2": {"on_each_member's_sign": {"agree": 2, "disagree": 0}, "on_each_pair's_order": {"agree": 1, "disagree": 0}, "mean_difference": 0.09, "mean_absolute_difference_as_percent_of_the_mean_size": 24.0, "mean_absolute_difference_in_changes_between_members_as_percent_of_their_mean_size": 8.0}}}, {"quantity": "the barrier, as the rise from the reactants to the highest of them, the top and the products, in eV", "methods_and_checks": ["Plane-wave PAW DFT. rev-vdW-DF2 made the structures and vibrations, from starts that learned potentials proposed, and r²SCAN+rVV10, optB88-vdW and RPBE are single points on those structures. optB88-vdW is close kin to rev-vdW-DF2, so their agreement shows little, and RPBE has no dispersion, so it binds large fragments too weakly. A star marks what is adsorbed. Each fragment is alone in its cell on a clean face, where a film that grows is crowded and rough. Energies are electronic, with no zero-point energy unless they say so. Against 15 barriers of small molecules on Ru, Rh, Ir and NiAl, derived from measurements (three are those of functionals that match molecular beams, one of them RPBE), the mean absolute error was 0.41 eV (46% of the mean size) in rev-vdW-DF2, 0.50 (55%) in r²SCAN+rVV10, 0.35 (39%) in optB88-vdW and 0.16 (18%) in RPBE. On average rev-vdW-DF2 put the 7 from the gas 0.56 eV (77%) too low, the 5 splittings on the surface 0.29 eV (31%) too low and the 3 recombinations 0.28 eV (22%) too high. In rev-vdW-DF2, 29 differences between them of over 0.2 eV (0.87 on average) were 58% off, and 86% had the right sign. So rev-vdW-DF2 missed our pass mark (0.2 eV and 25%, with differences under 50% off and 85% right in sign). RPBE met it. Trends between faces are barely tested. No measured case had a halogen, a precursor or a large ligand, or was on Mo or a silicide. In all 26 whole reactions that were checked against tabulated enthalpies (of metal halides, carbonyls and RuO₄), all four methods put the way from the gaseous precursor to the film too far uphill, by a mean 1.6 to 1.9 eV a molecule (47% to 57% of the mean size). Their spread doesn't show this error, and how it's shared among the steps is unknown."], "members": [{"member": "W(110)", "rev-vdW-DF2": 0.6, "r²SCAN+rVV10": 0.63, "optB88-vdW": 0.58, "RPBE": 0.56}, {"member": "tetragonal WSi₂(112)", "note": "On a rigid slab the saddle has no imaginary mode, so its lowest one is left out of the rates. ", "rev-vdW-DF2": 1.23, "r²SCAN+rVV10": 1.39, "optB88-vdW": 1.23, "RPBE": 1.57}], "agreement": {"margin": 0.05, "all methods but RPBE": {"on_each_member's_sign": {"agree": 2, "disagree": 0}, "on_each_pair's_order": {"agree": 1, "disagree": 0}}, "all methods": {"on_each_member's_sign": {"agree": 2, "disagree": 0}, "on_each_pair's_order": {"agree": 1, "disagree": 0}}, "r²SCAN+rVV10 against rev-vdW-DF2": {"on_each_member's_sign": {"agree": 2, "disagree": 0}, "on_each_pair's_order": {"agree": 1, "disagree": 0}, "mean_difference": 0.095, "mean_absolute_difference_as_percent_of_the_mean_size": 10.4, "mean_absolute_difference_in_changes_between_members_as_percent_of_their_mean_size": 20.6}, "optB88-vdW against rev-vdW-DF2": {"on_each_member's_sign": {"agree": 2, "disagree": 0}, "on_each_pair's_order": {"agree": 1, "disagree": 0}, "mean_difference": -0.01, "mean_absolute_difference_as_percent_of_the_mean_size": 1.1, "mean_absolute_difference_in_changes_between_members_as_percent_of_their_mean_size": 3.2}, "RPBE against rev-vdW-DF2": {"on_each_member's_sign": {"agree": 2, "disagree": 0}, "on_each_pair's_order": {"agree": 1, "disagree": 0}, "mean_difference": 0.15, "mean_absolute_difference_as_percent_of_the_mean_size": 20.8, "mean_absolute_difference_in_changes_between_members_as_percent_of_their_mean_size": 60.3}}}]}